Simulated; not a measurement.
{"formula": "Li2TaNbO6", "space_group": "R3", "property": "point defect", "of": {"defect": "Ta on Nb's site"}, "method": {"name": "DD-RSH-CAM supercell at one k-point, with the atoms relaxed from where r²SCAN left them after a search in PBEsol, and corrected for its size, with r²SCAN's changes of energy in a larger supercell of 190 atoms", "program": "VASP 6.6.1, with our DFT code for the band gap and the permittivities, and pydefect 0.10.1 for the correction", "known_error": "This sort of defect wasn't checked systematically, but donors' levels deeper than 0.1 eV were 0.4 eV from measured ones on average, and anion vacancies' 0.2 eV; those tests had no larger supercell and no relaxation in the hybrid."}, "notes": ["Charges from +4 to −2 were calculated, in a supercell of 80 atoms whose images lie 10.3 Å apart. There, at one mean-value k-point, away from Γ, VASP relaxed 39 defect structures with PBEsol, and then, with r²SCAN, the best at each charge that the defect held. A relaxation stops, often at its first step in the second functional, once it is predicted to gain under 4 meV more in the first or 8 meV in the second, and that gain is counted. One that runs out of steps may have up to 50 meV left. The size correction (after Kumagai and Oba) uses a static permittivity of 29 to 41 by axis.", "Where Ta has a partly filled d or f shell, its levels are less sure, since its starting structures and spins are r²SCAN's, and a hybrid too can misplace such a shell.", "An electron that might trap itself beside it wasn't sought. This Ta has no valence electron left to give once the defect's charge is 0, so at +4 the further holes are on the host's atoms, some of which may have formed a new bond. Only the nearest neighbours are listed, so longer bonds may be left out.", "The remaining notes are on the crystal's structure and ground state.", "In a wide-gap oxide of Ti, V, Nb, Ta, Mo or W, the gap in r²SCAN is typically 0 to 15% below the measured edge of absorption, by our tests."], "caution": "Some of these results are doubtful; see the notes after them.", "values": {"host_band_gap_eV": 6.31, "stable_charges": [4, 0], "further_charges_may_be_stable": true, "transition_levels": [{"charges": "+4/0", "above_valence_band_eV": 1.72, "below_conduction_band_eV": 4.59}]}, "structure": {"cell": {"a": 5.136, "c": 13.84}, "sites": [["Li", "3a", 0, 0, 0], ["Li", "3a", 0, 0, 0.4965], ["Ta", "3a", 0, 0, 0.7152], ["Nb", "3a", 0, 0, 0.2159], ["O", "9b", 0.0456, 0.3437, 0.7814], ["O", "9b", 0.0466, 0.7029, 0.2817]], "relaxed_in": "r²SCAN", "starting_structure": "an ordered model of a disordered alloy, made by putting other elements into a structure from the Materials Project or the Crystallography Open Database and relaxing it with the learned potential PET-OMat"}, "ground_state": {"method": "r²SCAN", "program": "our DFT code", "energy_above_hull_meV_per_atom": 2, "magnetic_order": "none"}, "notes_on_the_results": {"notes": ["VASP then relaxed the perfect cell and five of the defect's structures in DD-RSH-CAM, on the same lattice. The perfect cell's atoms moved by up to 0.04 Å, which gained 0.38 eV, and the defect's structures were given the same moves beforehand. The valence-band top is the perfect cell's highest level, moved by r²SCAN's step from its k-point to the true top. The gap of 6.31 eV is DD-RSH-CAM's by our DFT code on r²SCAN's structure, plus the 0.11 eV by which relaxing widened it at the cell's k-point. These values leave out spin–orbit coupling, which narrows the ground state's gap by 0.07 eV. DD-RSH-CAM's share of exact exchange falls from 100% at short range to 21% at long range, which is the inverse of the crystal's electronic permittivity, and is half way between at 0.3 Å. Where a band edge is made of d levels whose shell isn't full, DD-RSH-CAM's gap can be far too wide: by 1 to 3 eV in the monoxides from MnO to NiO (Liu et al., 2020, J. Phys.: Condens. Matter 32, 015502). In our tests it is 0.7 eV too wide in TiO₂, whose shell is empty, and in LiCoO₂, whose cobalt has no moment, it is 6.5 eV where HSE06 gives 4.2.", "With r²SCAN, VASP also relaxed the states that are stable or nearly so in a larger supercell, of 190 atoms whose images lie 13.7 Å apart, and corrected them likewise. That changed their energies by −0.11 eV at +4, +0.01 eV at +3, +0.01 eV at +2, +0.01 eV at +1 and 0.00 eV at 0. DD-RSH-CAM wasn't run in that cell, and its energies at those charges are given the same changes.", "As the Fermi level rises through the gap, the defect's charge goes from +4 to 0. (+4/0) lies 1.72 eV above the valence-band top and 4.59 eV below the conduction-band bottom. It takes more than one electron at once (negative U), and there the charge +3 lies 0.09 eV higher, +2 lies 0.10 eV higher and +1 lies 0.08 eV higher. No negative state was found to be stable in the gap.", "Counting from the valence-band top, the study from r²SCAN's energies, in HSE06's gap of 5.1 eV, has (+4/0) at 0.82 eV. That puts (+4/0) 4.28 eV below HSE06's conduction-band bottom.", "At a charge of 0, it has 6 O at 1.90 to 2.07 Å, where Nb had 6 O at 1.87 to 2.10 Å. At a charge of +4, it has 5 O at 1.81 to 2.14 Å, where Nb had 6 O at 1.87 to 2.10 Å (of which 1 O is now 2.64 Å away), and lies 0.4 Å off the site, and one O atom has moved 1.7 Å off its site.", "At a charge of +2 it can rearrange, but the best such structure that was found misses being stable by 0.10 eV where it comes nearest: it has 6 O at 1.85 to 2.12 Å, where Nb had 6 O at 1.87 to 2.10 Å, and lies 0.3 Å off the site, and one O atom has moved 1.0 Å off its site.", "The defect's own relaxation in DD-RSH-CAM gained 0.18 eV at +4, 0.17 eV at +3, 0.07 eV at +2, 0.05 eV at +1 and 0.00 eV at 0.", "The following capture's numbers are only for information, and aren't settled, since one of its two states isn't counted as stable. At a charge of +4 the defect can capture an electron from the conduction-band bottom, which frees 4.51 eV. The atoms then rearrange, by 14.2 amu^½ Å in mass-weighted distance, and give 3.60 eV to phonons, so the emission peaks at 0.91 eV. Of that relaxation, 0.19 eV is the correction for the cell's size, mostly for the ions' polarisation beyond it. The motion and its forces are only those within the cell. An atom moves by 1.5 Å or more, so that distance is too long if a like site lies nearer. By the forces that set off that motion, the phonons' mean energy is 25 meV, and so the Huang–Rhys factor is 142. That makes the band 0.71 eV wide at half its height in the cold, and 1.05 eV at 300 K. The two states' parabolas cross 0.06 eV up, which is the classical barrier to capture without light. Any error in DD-RSH-CAM's gap passes into these energies. This capture is at the level (+4/+3), 1.80 eV above the valence-band top and 4.51 eV below the conduction-band bottom. That isn't among the levels above, since the state at a charge of +3 misses being stable by 0.09 eV where it comes nearest. In that state, with one unpaired electron and 91% of the atoms' spin on two O, it has 6 O at 1.83 to 2.23 Å, where Nb had 6 O at 1.87 to 2.10 Å, and lies 0.4 Å off the site, and one O atom has moved 1.3 Å off its site.", "In the study in r²SCAN, the last hole at a charge of +4 is bound hardly more deeply, if at all, than one that traps itself in the perfect crystal, which gains 0.75 eV with its self-interaction avoided. So it may belong or pass to the host, and that charge may not be stable."]}, "run_times": {"this_property": ["Our DFT code, r²SCAN DFPT permittivity and Born charges with their ground state (10 atoms, 98 k-points, further k-points of its own for the field's response): 8 s on 16 vCPUs (AMD EPYC).", "Our DFT code, RPA@r²SCAN dielectric matrix at one q-point with its ground state (10 atoms, 4 k-points, 946 empty bands, 150 eV screening cutoff): 7 s on 16 vCPUs (AMD EPYC).", "Our DFT code, DD-RSH-CAM single point (10 atoms, 4×4×4 k-mesh): 23 s on 16 vCPUs (AMD EPYC).", "Our DFT code, DD-RSH-CAM's screened stand-in single point with band energies (10 atoms, 4×4×4 k-mesh, bands at 6 k-points): 65 s on 16 vCPUs (AMD EPYC).", "Our DFT code, r²SCAN single point (10 atoms, 98 k-points): 5 s on 4 vCPUs (AMD EPYC).", "Our DFT code, HSE06 single point with band energies (10 atoms, 4×4×4 k-mesh, bands at 6 k-points): 18 s on 16 vCPUs (AMD EPYC).", "Our DFT code, r²SCAN single point with band energies (10 atoms, 6×6×6 k-mesh, bands at 4 k-points): 12 s on 4 vCPUs (Intel Xeon Platinum 8488C).", "Our DFT code, r²SCAN DFPT Γ-point phonons, permittivity and Born charges with their ground state (10 atoms, 98 k-points, further k-points of its own for the field's response): 14 s on 16 vCPUs (AMD EPYC).", "pydefect, finite-size charge corrections, 54 runs: 1 to 4 s each on 4 vCPUs, summing to 2.0 min.", "Its runs, timed or not, include those on the perfect crystal, and the semilocal search for the defect's structures."]}}